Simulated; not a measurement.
{"title": "A matched pair for the selective deposition of HfO₂: Hf(NMe₂)₄, with HCOOH as the inhibitor, on W(110) and on Si₃N₄", "precursor": "Hf(NMe₂)₄ [tetrakis(dimethylamido)hafnium]", "inhibitor": "HCOOH [formic acid]", "co-reactant": "H₂O [water]", "series": ["Selective deposition: each precursor, after HCOOH [formic acid], on two surfaces. The first is bare W(110), and the second is amorphous Si₃N₄ with 4.3 NH₂ and 4.3 NH per nm²", "Selective deposition: Hf(NMe₂)₄ [tetrakis(dimethylamido)hafnium], after each inhibitor, on two surfaces. The first is bare W(110), and the second is amorphous Si₃N₄ with 4.3 NH₂ and 4.3 NH per nm²"], "method": "Plane-wave PAW DFT, on periodic slabs. Learned potentials quenched any glass and proposed the poses and paths, and r²SCAN+rVV10 refined the lowest, so it gives the structures, bond lengths and charges. The other functionals' energies are single points on those structures, with hybrids only where the slab has a gap. A lower pose or path may exist, and only a few sorts of first reaction were searched. On a layer those were up to three sorts at what is left of the surface, and one attack on the inhibitor.", "known_errors": "Such calculations failed our test of whether they predict a measured selectivity. A kinetic rule, which we fixed beforehand, turned their energies into a call of growth on one surface, on the other, or with no selectivity. It was right for 22 of 50 published cases (44%), where always saying “no selectivity” is right for 25. Of the 25 selective cases it got 6 and had 3 backwards, and it called 9 of the other 25 selective. Where all the functionals agreed it was right for 19 of 38. On 24 further cases it got 11, as does that same guess. This tests the slabs, the energies and that rule together, and says nothing of any one energy's accuracy. The simpler comparisons of rates that are given here weren't tested themselves, and neither they nor the methods' agreement should be read as a forecast of whether or where a film grows. Each surface is one small, ideal patch, which is taken to stay as it is. A rate is that of the most reactive site that was found, however scarce, so a face with few such sites can seem as reactive as one with many. Steps, grain boundaries, dirt, later reactions, the precursor's decomposition in the gas and the growth of nuclei are left out, so a ratio of first steps' rates isn't a film's selectivity. This method's transition states missed our check against measurements: r²SCAN+rVV10 put 18 of 19, mostly of small molecules on silicon and metals, lower against the gas than experiments do, and was off by 0.38 eV on average (76% of their mean size, or 3.7 decades in a rate at 250 °C), and rev-vdW-DF2 by 0.30 eV (59%). A second check judged r²SCAN+rVV10's mean errors by pass marks that we fixed beforehand. Its measurements are mostly of small molecules, and its desorptions mostly of weakly bound ones, near 200 K. The 55 free-energy barriers to desorption from metals were 22% off, mostly too high, which passes, but is no better than guessing one value for all (rev-vdW-DF2 was 30% off, mostly too low, and misses). Without Au and Ag r²SCAN+rVV10's error is 32%, which would miss. The 31 on bare oxides and graphite were 18% off, which passes (rev-vdW-DF2 was 29% off, and misses). The 20 prefactors of desorption were 1.5 decades off, mostly too high, which only just passes, but is no better than guessing one value for all. The 16 free-energy barriers to a first reaction on metals were 26% off, mostly too low, which misses (rev-vdW-DF2 was 26% off, mostly too low, and misses). The 14 free-energy barriers to a layer's decomposition on metals were 51% off, mostly too high, which misses, and is no better than guessing one value for all (rev-vdW-DF2 was 50% off, and misses). The worst was four times too high, in a perfect layer that left its fragments no free site, and 3 more layers gave no value. The 10 chances that a precursor reacts at a collision were 4.2 decades off, too high in 8, which misses, and is no better than guessing one value for all (rev-vdW-DF2 was 4.0 decades off, too high in 8, and misses). About half of those references are our estimates from the dose that saturates a face, whereas the calculation is for its best site. The 12 chances that H₂ or CH₄ reacts at a collision with a metal were 1.6 decades off, too high in 12, which passes (rev-vdW-DF2 was 1.0 decades off, too high in 10, and passes). The 43 full layers' densities were 27% off, which misses. On metals the outcome was right for 42 of 43 molecules that react on heating, and 18 of 27 that leave whole, which misses. Another 5 of its slowest cases hadn't ended. No rate was checked for a precursor of Mo, Ru or Hf, on a native oxide, or for any precursor on a layer. The Si₃N₄ slab isn't in its lowest form. The values here count from the slab as it was prepared, unless they say otherwise.", "definitions": "Energies are electronic ones, in eV, with no zero-point term. A binding energy, a top and a reaction energy count from the surface and the molecule apart, and are negative where they lie lower. A reaction's top is its highest saddle, or what stands in for one, and its products may lie higher still. Its barrier is that top above the whole molecule's bound state, as it's given. No barrier was searched between that state and the gas or a path's start, so the desorption barrier is taken as the binding's size. A reaction's values are those of the site where its path was followed, and its product may lie lower at another. A table of the fastest reaction's rates takes each method's own fastest at each temperature. But on a layer each reaction's way in from the gas was followed too, and gives the top where it's the harder step. A layer's loss counts from the intact layer, with any co-reactant apart. It's that of one of the better-held molecules, so a weaker one may go sooner, and the last ones later. A method that has no value for it is given r²SCAN+rVV10's in the fates. Those and the uptakes are a freshly dosed layer's, before any co-reactant. A star marks what is bound to the surface, and ·H a molecule or ligand that has taken up a hydrogen.", "rates": {"about": "Rates are by transition-state theory, from each named method's energies on r²SCAN+rVV10's structures, with a value for each temperature. The spread is the range of the methods' logarithms. rev-vdW-DF2 and optB88-vdW are close kin, so their agreement shows little. Gases are ideal, with their translation, rigid rotation, symmetry number and spin. Calculated vibrations are r²SCAN+rVV10's harmonic ones, of the whole molecule and of the surface's light atoms that it engages. A small imaginary one counts as real, and any under 50 cm⁻¹ is raised to that. Estimated vibrations come from a rule of ours, which turns a gas's rigid motions into soft vibrations and is fitted to calculated ones, so their prefactors are only typical ones. On 919 calculated states, most of them outside that fit, it misses the free energy's thermal part by 12% on average (about 13-fold in a rate at 280 °C), and by far more with bulky ligands, so it's shifted to match a like calculated state where there is one. For a bulky precursor that is bonded or reacting on an insulator's layer, that shift instead comes from fits of ours to how tightly its structure is held, made on about 4,000 calculated states. With each face left out in turn, they miss those states' thermal part by 5% on average (about threefold in a rate at 250 °C). They're less sure in the most crowded states, and at a top that is no saddle. On a conductor's layer the same fits are used, and are less sure, since they were made on insulators. They're corrected there by half of their mean miss on the clean face, for that precursor or else for others. Every site is taken to cover 0.2 nm², to match the calculated one, to ignore its neighbours and to trap each molecule that strikes it while it's empty. Desorption follows from that by detailed balance. “At once” marks a constant over kT/h, about 10¹³ s⁻¹, where this theory fails and no spread is given. A reaction's rate is how fast an unreacted site is converted for good, if that were its only reaction. A product can fall back until its by-product leaves, or until a further step uses it up, which is assumed to take a second. Only the time that a site spends unreacted is counted, so a rate can exceed that step's. A layer's group that leaves as a molecule counts as lost only once it's in the gas. An H atom that splits off an arriving molecule on a metal is assumed not to return. The rate includes the wait for a molecule, so it can't exceed the collisions, and methods that all reach that limit may still differ on the barrier. Tunnelling, other conformers and a weakly bound molecule's free gliding are left out, so the spread isn't the whole error. These are single steps on an ideal face, and not rates of growth.", "celsius": [150, 250, 350], "pressures_Pa": {"precursor": 10, "inhibitor": 100, "co-reactant": 100}}, "surfaces": {"W(110)": {"is": "bare W(110)", "work_function_eV": {"r²SCAN+rVV10": 4.99}}, "Si₃N₄": {"is": "amorphous Si₃N₄ with 4.3 NH₂ and 4.3 NH per nm²", "note": "This is one patch of 1.2 nm² of one glass, whose sites differ from each other and from other patches'. Its top has tetrahedra that share an edge, which may be unusually reactive.", "slab's_band_edges_from_the_vacuum_eV": {"r²SCAN+rVV10": {"highest_filled": -4.53, "lowest_empty": -0.76}, "HSE06-D3(BJ)": {"highest_filled": -5.15, "lowest_empty": -0.75}}}}, "precursor_on_the_clean_surfaces": {"W(110)": {"cell": "1.13 nm², 64 atoms before the gas, 3×3 k-points and 510 eV", "whole_molecule": {"held_by": "3 bonds between its Hf and the face's W and 3 bonds between its N and the face's W", "shortest_distances_Å": {"its Hf to the face's W": 2.97, "its N to the face's W": 2.3}, "its_most_stretched_bond": "Hf–N, by 7%", "bader_charge_of_the_bound_molecule_e": -0.37, "binding_energy_eV": {"r²SCAN+rVV10": -4.02, "rev-vdW-DF2": -3.41, "optB88-vdW": -3.36, "spread": "0.66 eV (16%)"}, "vibrations": "calculated", "desorption": {"log10_prefactor_per_second_at_250_C": 23.8, "log10_rate_constant_per_second": {"r²SCAN+rVV10": [-23.7, -14.6, -8.5], "rev-vdW-DF2": [-16.6, -8.8, -3.6], "optB88-vdW": [-15.9, -8.3, -3.2], "spread": [7.8, 6.3, 5.3]}}}, "fastest_reaction_by_r²SCAN+rVV10_at_250_C": {"equation": "Hf(NMe₂)₄ → C₈H₂₃HfN₄* + H*, by C–H scission", "sort": "scission of one of its C–H bonds", "lengths_at_its_top_Å": {"C–H, parting": 1.48}, "bader_charge_of_the_gas's_atoms_at_its_end_e": -1.24, "barrier_eV": {"r²SCAN+rVV10": 0.4, "rev-vdW-DF2": 0.37, "optB88-vdW": 0.44, "spread": "0.07 eV (18%)"}, "top_eV": {"r²SCAN+rVV10": -3.62, "rev-vdW-DF2": -3.04, "optB88-vdW": -2.92, "spread": "0.70 eV (19%)"}, "reaction_energy_eV": {"r²SCAN+rVV10": -4.89, "rev-vdW-DF2": -4.13, "optB88-vdW": -3.96, "spread": "0.93 eV (19%)"}, "vibrations": "calculated", "log10_prefactor_per_second_at_250_C": 13.2}, "log10_rate_of_the_fastest_reaction_per_site_per_second": {"r²SCAN+rVV10": [4.1, 4.1, 4.0], "rev-vdW-DF2": [4.1, 4.1, 4.0], "optB88-vdW": [4.1, 4.1, 4.0], "spread": [0.0, 0.0, 0.0]}, "other_reactions": [{"equation": "Hf(NMe₂)₄ → Hf(NMe₂)₃* + NMe₂*", "doubts": ["Some of these results are doubtful; see the notes after them."], "r²SCAN+rVV10": {"reaction_energy_eV": -4.24}, "notes_on_the_results": {"doubts": ["At 250 °C its product mostly falls back.", "One of its bonds parts where no saddle was located, so its saddle is that of another stage."]}}]}, "Si₃N₄": {"cell": "1.16 nm², 105 atoms before the gas, 1×1 k-points and 510 eV", "doubts": ["Some of these results are doubtful; see the notes after them."], "whole_molecule": {"held_by": "1 bond between its N and the face's Si and 2 bonds between its Hf and the face's N", "shortest_distances_Å": {"its N to the face's Si": 1.94, "its Hf to the face's N": 2.43}, "its_most_stretched_bond": "Hf–N, by 20%", "bader_charge_of_the_bound_molecule_e": -0.08, "binding_energy_eV": {"r²SCAN+rVV10": -1.25, "rev-vdW-DF2": -0.98, "optB88-vdW": -1.29, "HSE06-D3(BJ)": -1.34, "ωB97M-V": -1.46, "spread": "0.48 eV (38%)"}, "vibrations": "calculated", "desorption": {"log10_prefactor_per_second_at_250_C": 23.6, "log10_rate_constant_per_second": {"r²SCAN+rVV10": [10.5, 13.0, "at once"], "rev-vdW-DF2": ["at once", "at once", "at once"], "optB88-vdW": [9.9, 12.6, "at once"], "HSE06-D3(BJ)": [9.3, 12.1, "at once"], "ωB97M-V": [7.9, 10.9, 13.0]}}}, "fastest_reaction_by_r²SCAN+rVV10_at_250_C": {"equation": "N–H* + Hf(NMe₂)₄ → N–Hf(NMe₂)₃* + HNMe₂", "doubts": ["Some of these results are doubtful; see the notes after them."], "sort": "exchange of its NMe₂ with the face's N–H", "lengths_at_its_top_Å": {"N–H, parting": 1.32, "H–N, forming": 1.27, "Hf–N, forming": 2.56}, "barrier_eV": {"r²SCAN+rVV10": 0.34, "rev-vdW-DF2": 0.35, "optB88-vdW": 0.35, "HSE06-D3(BJ)": 0.41, "ωB97M-V": 0.47, "spread": "0.13 eV (38%)"}, "top_eV": {"r²SCAN+rVV10": -0.91, "rev-vdW-DF2": -0.63, "optB88-vdW": -0.94, "HSE06-D3(BJ)": -0.93, "ωB97M-V": -0.99, "spread": "0.36 eV (40%)"}, "reaction_energy_with_the_by_product_in_the_gas_eV": {"r²SCAN+rVV10": -0.33, "rev-vdW-DF2": -0.21, "optB88-vdW": -0.4, "HSE06-D3(BJ)": -0.52, "ωB97M-V": -0.39, "spread": "0.31 eV (94%)"}, "the_same_with_the_product_settled_to_a_lower_form_which_the_rates_do_not_use_eV": {"r²SCAN+rVV10": -1.11, "rev-vdW-DF2": -0.92, "optB88-vdW": -1.14, "HSE06-D3(BJ)": -1.28, "ωB97M-V": -1.27, "spread": "0.36 eV (32%)"}, "desorption_barrier_of_the_by_product_eV": {"r²SCAN+rVV10": 0.65, "rev-vdW-DF2": 0.51, "optB88-vdW": 0.64, "HSE06-D3(BJ)": 0.53, "ωB97M-V": 0.73, "spread": "0.22 eV (34%)"}, "vibrations": "calculated", "log10_prefactor_per_second_at_250_C": 13.1, "notes_on_the_results": {"doubts": ["A neighbouring proton served, and at the path's end its group hasn't got the reacting group's own in return.", "On its path the molecule comes near its periodic image, so the values include that contact."]}}, "log10_rate_of_the_fastest_reaction_per_site_per_second": {"r²SCAN+rVV10": [3.3, 1.8, 0.5], "rev-vdW-DF2": [0.6, -0.8, -1.7], "optB88-vdW": [3.8, 2.1, 0.8], "HSE06-D3(BJ)": [3.8, 2.1, 0.7], "ωB97M-V": [3.9, 2.6, 1.1], "spread": [3.3, 3.4, 2.8]}, "other_reactions": [{"equation": "Hf(NMe₂)₄ → HfC₈H₂₄N₄*, with new covalent bonds, with further changes of bonds", "doubts": ["Some of these results are doubtful; see the notes after them."], "r²SCAN+rVV10": {"reaction_energy_eV": -2.14}, "notes_on_the_results": {"doubts": ["Bonds other than its own changed too, and the energies include that.", "Its reaction energy is that of a lower form of the product, to which no way was calculated."]}}], "notes_on_the_results": {"doubts": ["The bound molecule has a bond far longer than in the gas (Hf–N, by 20%), so it's only loosely called whole."]}}}, "inhibitor_on_the_clean_surfaces": {"W(110)": {"cell": "1.13 nm², 64 atoms before the gas, 3×3 k-points and 540 eV", "whole_molecule": {"held_by": "1 bond between its C and the face's W and 3 bonds between its O and the face's W", "shortest_distances_Å": {"its C to the face's W": 2.19, "its O to the face's W": 2.11}, "its_most_stretched_bond": "C–O, by 20%", "bader_charge_of_the_bound_molecule_e": -1.08, "binding_energy_eV": {"r²SCAN+rVV10": -2.1, "rev-vdW-DF2": -1.79, "optB88-vdW": -1.78, "spread": "0.32 eV (15%)"}, "vibrations": "calculated", "desorption": {"log10_prefactor_per_second_at_250_C": 18.3, "log10_rate_constant_per_second": {"r²SCAN+rVV10": [-6.1, -1.4, 1.7], "rev-vdW-DF2": [-2.3, 1.7, 4.3], "optB88-vdW": [-2.3, 1.7, 4.3], "spread": [3.8, 3.1, 2.6]}}}, "fastest_reaction_by_r²SCAN+rVV10_at_250_C": {"equation": "HCOOH → CHO₂* + H*, by C–H scission", "sort": "scission of one of its C–H bonds", "lengths_at_its_top_Å": {"C–H, parting": 1.41}, "bader_charge_of_the_gas's_atoms_at_its_end_e": -1.61, "barrier_eV": {"r²SCAN+rVV10": 0.47, "rev-vdW-DF2": 0.5, "optB88-vdW": 0.6, "spread": "0.13 eV (28%)"}, "top_eV": {"r²SCAN+rVV10": -1.64, "rev-vdW-DF2": -1.28, "optB88-vdW": -1.19, "spread": "0.45 eV (27%)"}, "vibrations": "calculated", "log10_prefactor_per_second_at_250_C": 13.8}, "log10_rate_of_the_fastest_reaction_per_site_per_second": {"r²SCAN+rVV10": [5.6, 5.5, 5.5], "rev-vdW-DF2": [5.6, 5.5, 5.5], "optB88-vdW": [5.6, 5.5, 5.5], "spread": [0.0, 0.0, 0.0]}, "other_reactions": [{"equation": "HCOOH → O₂CH* + H*, by O–H scission"}]}, "Si₃N₄": {"cell": "1.16 nm², 105 atoms before the gas, 1×1 k-points and 540 eV", "whole_molecule": {"held_by": "1 hydrogen bond between its H and the face's N and 1 hydrogen bond between its O and the face's H", "shortest_distances_Å": {"its H to the face's N": 1.51, "its O to the face's H": 1.86}, "its_most_stretched_bond": "O–H, by 10%", "bader_charge_of_the_bound_molecule_e": -0.11, "binding_energy_eV": {"r²SCAN+rVV10": -1.02, "rev-vdW-DF2": -0.95, "optB88-vdW": -1.01, "HSE06-D3(BJ)": -1.04, "ωB97M-V": -0.91, "spread": "0.13 eV (13%)"}, "vibrations": "calculated", "desorption": {"log10_prefactor_per_second_at_250_C": 17.5, "log10_rate_constant_per_second": {"r²SCAN+rVV10": [6.1, 8.3, 9.7], "rev-vdW-DF2": [7.0, 9.0, 10.4], "optB88-vdW": [6.2, 8.4, 9.8], "HSE06-D3(BJ)": [5.9, 8.1, 9.6], "ωB97M-V": [7.5, 9.4, 10.7], "spread": [1.6, 1.3, 1.1]}}}, "fastest_reaction_by_r²SCAN+rVV10_at_250_C": {"equation": "NH₂* + HCOOH → O₂CH* + NH₃", "sort": "condensation of its O–H with the face's N–H group", "lengths_at_its_top_Å": {"O–H, parting": 2.72, "H–N, forming": 1.01, "Si–O, forming": 1.72}, "barrier_eV": {"r²SCAN+rVV10": 0.91, "rev-vdW-DF2": 0.89, "optB88-vdW": 0.86, "HSE06-D3(BJ)": 1.0, "ωB97M-V": 0.86, "spread": "0.14 eV (15%)"}, "top_eV": {"r²SCAN+rVV10": -0.11, "rev-vdW-DF2": -0.06, "optB88-vdW": -0.16, "HSE06-D3(BJ)": -0.04, "ωB97M-V": -0.05, "spread": "0.12 eV (109%)"}, "reaction_energy_with_the_by_product_in_the_gas_eV": {"r²SCAN+rVV10": -0.45, "rev-vdW-DF2": -0.41, "optB88-vdW": -0.47, "HSE06-D3(BJ)": -0.42, "ωB97M-V": -0.44, "spread": "0.06 eV (13%)"}, "desorption_barrier_of_the_by_product_eV": {"r²SCAN+rVV10": 0.31, "rev-vdW-DF2": 0.27, "optB88-vdW": 0.32, "HSE06-D3(BJ)": 0.28, "ωB97M-V": 0.3, "spread": "0.05 eV (16%)"}, "vibrations": "calculated", "log10_prefactor_per_second_at_250_C": 13.5}, "log10_rate_of_the_fastest_reaction_per_site_per_second": {"r²SCAN+rVV10": [1.5, 1.5, 1.5], "rev-vdW-DF2": [1.0, 1.0, 1.1], "optB88-vdW": [2.0, 2.0, 1.9], "HSE06-D3(BJ)": [0.5, 0.8, 0.9], "ωB97M-V": [0.8, 0.9, 1.0], "spread": [1.5, 1.2, 1.0]}, "other_reactions": [{"equation": "HCOOH → O₂CH* + H*, by O–H scission, opening one of the face's Si–N bonds", "doubts": ["Some of these results are doubtful; see the notes after them."], "notes_on_the_results": {"doubts": ["At 250 °C its product mostly falls back.", "Its saddle is very loose, or another motion's."]}}]}}, "inhibitor_layers": {"W(110)": {"form": "a layer of CHO₂ from HCOOH, held by O–W bonds (HCOOH → CHO₂* + ½ H₂)", "molecules_in_the_cell": 11, "molecules_per_nm2": 7.4, "height_Å": 3.8, "bonds_to_the_face": {"O–W": {"for_each_molecule": 1.9, "mean_Å": 2.08}}, "share_of_the_face_hidden_from_above": 0.95, "widest_opening_from_above_Å": 0.5, "widest_opening_with_one_missing_Å": 2.2, "energy_of_adding_the_first_eV": {"r²SCAN+rVV10": -2.18, "rev-vdW-DF2": -2.01, "optB88-vdW": -2.1, "spread": "0.17 eV (8%)"}, "loss_by_heat": {"equation": "CHO₂* → H* + CO₂", "doubts": ["Some of these results are doubtful; see the notes after them."], "vibrations": "calculated", "notes_on_the_results": {"doubts": ["A stretch of its way has no located saddle, and a higher one may lie there.", "The layer is crowded, in that its weakest molecule gains 0.9 eV less than a lone one in r²SCAN+rVV10. Any one molecule's loss can relieve that, so a fast loss may only thin the layer."]}}, "loss_by_H₂O": {"equation": "CHO₂* + H₂O → HCOOH + OH*", "doubts": ["Some of these results are doubtful; see the notes after them."], "note": "In r²SCAN+rVV10 its top is crossed far faster than this, and the rate is set by the escape of what leaves.", "vibrations": "calculated", "notes_on_the_results": {"doubts": ["The layer is crowded, in that its weakest molecule gains 0.9 eV less than a lone one in r²SCAN+rVV10. Any one molecule's loss can relieve that, so a fast loss may only thin the layer."]}}}, "Si₃N₄": {"form": "a layer of CHO₂ from HCOOH, held by O–Si bonds, in place of some of the face's NH₂ (HCOOH + NH₂* → CHO₂* + NH₃)", "molecules_in_the_cell": 5, "molecules_per_nm2": 4.3, "height_Å": 1.8, "bonds_to_the_face": {"O–Si": {"for_each_molecule": 1.0, "mean_Å": 1.68}}, "hydrogen_bonds": {"the face's N–H to its O": {"for_each_molecule": 0.4, "mean_Å": 2.24}}, "share_of_the_face_hidden_from_above": 0.56, "widest_opening_from_above_Å": 4.6, "widest_opening_with_one_missing_Å": 4.5, "face's_protons_left_in_the_cell": {"N–H": 5}, "energy_of_adding_the_first_eV": {"r²SCAN+rVV10": -0.73, "rev-vdW-DF2": -0.67, "optB88-vdW": -0.75, "HSE06-D3(BJ)": -0.67, "ωB97M-V": -0.74, "spread": "0.08 eV (11%)"}, "loss_by_heat": {"equation": "CHO₂* + H* → HCOOH", "doubts": ["Some of these results are doubtful; see the notes after them."], "vibrations": "calculated", "notes_on_the_results": {"doubts": ["Its energy rises all the way to its products, with no transition state.", "The layer is crowded, in that its weakest molecule gains 0.3 eV less than a lone one in r²SCAN+rVV10. Any one molecule's loss can relieve that, so a fast loss may only thin the layer."]}}, "loss_by_H₂O": {"equation": "CHO₂* + H₂O → HCOOH + OH*", "doubts": ["Some of these results are doubtful; see the notes after them."], "vibrations": "calculated", "notes_on_the_results": {"doubts": ["The layer is crowded, in that its weakest molecule gains 0.3 eV less than a lone one in r²SCAN+rVV10. Any one molecule's loss can relieve that, so a fast loss may only thin the layer."]}}}}, "precursor_on_a_full_layer": {"W(110)": {"note": "These take the layer as given, though r²SCAN+rVV10 doesn't show it to stay at 350 °C.", "cell": "1.48 nm², with 128 atoms in the slab and its layer, 2×2 k-points and a cutoff of 540 eV", "whole_molecule": {"held_by": "bonding of its Hf to an inhibitor's O", "shortest_distances_Å": {"its Hf to an inhibitor's O": 2.29}, "height_of_its_Hf_above_the_undisturbed_layer's_highest_heavy_atom_Å": 2.1, "bader_charge_of_the_bound_molecule_e": 0.03, "binding_energy_eV": {"r²SCAN+rVV10": -1.22, "rev-vdW-DF2": -0.99, "optB88-vdW": -1.29, "spread": "0.30 eV (25%)"}, "vibrations": "estimated", "desorption": {"log10_prefactor_per_second_at_250_C": 20.6, "log10_rate_constant_per_second": {"r²SCAN+rVV10": [5.9, 8.7, 10.6], "rev-vdW-DF2": [8.7, 11.0, 12.5], "optB88-vdW": [5.1, 8.1, 10.1], "spread": [3.6, 2.9, 2.4]}}}, "fastest_reaction_by_r²SCAN+rVV10_at_250_C": {"equation": "Hf(NMe₂)₄ → C₈H₂₃HfN₄* + H*, by C–H scission", "doubts": ["Some of these results are doubtful; see the notes after them."], "sort": "scission of one of its C–H bonds", "lengths_at_its_top_Å": {"C–H, parting": 1.42}, "barrier_eV": {"r²SCAN+rVV10": 1.26, "rev-vdW-DF2": 1.28, "optB88-vdW": 1.26, "spread": "0.02 eV (2%)"}, "top_eV": {"r²SCAN+rVV10": 0.04, "rev-vdW-DF2": 0.3, "optB88-vdW": -0.03, "spread": "0.33 eV"}, "reaction_energy_eV": {"r²SCAN+rVV10": -1.03, "rev-vdW-DF2": -0.69, "optB88-vdW": -1.01, "spread": "0.34 eV (33%)"}, "vibrations": "estimated", "log10_prefactor_per_second_at_250_C": 12.0, "notes_on_the_results": {"doubts": ["By r²SCAN+rVV10 at 250 °C its H could return within a second, so its rate holds only if that H is carried off.", "The search moved inhibitors by up to 2.8 Å across the face, and the energies include that. No barrier to those moves was calculated, so the layer may block more than this shows."]}}, "log10_rate_of_the_fastest_reaction_per_site_per_second": {"r²SCAN+rVV10": [-4.1, -4.3, -4.3], "rev-vdW-DF2": [-7.1, -6.7, -6.4], "optB88-vdW": [-3.3, -3.6, -3.7], "spread": [3.8, 3.1, 2.7]}}, "Si₃N₄": {"cell": "1.16 nm², with 110 atoms in the slab and its layer, 1×1 k-points and a cutoff of 540 eV", "not_searched": ["The clean face's reaction Hf(NMe₂)₄ → HfC₈H₂₄N₄*, with new covalent bonds, with further changes of bonds wasn't searched here."], "whole_molecule": {"held_by": "bonding of its Hf to an inhibitor's O", "shortest_distances_Å": {"its Hf to an inhibitor's O": 2.42}, "height_of_its_Hf_above_the_undisturbed_layer's_highest_heavy_atom_Å": 1.8, "bader_charge_of_the_bound_molecule_e": 0.02, "binding_energy_eV": {"r²SCAN+rVV10": -1.03, "rev-vdW-DF2": -0.87, "optB88-vdW": -1.23, "HSE06-D3(BJ)": -1.01, "ωB97M-V": -1.11, "spread": "0.36 eV (35%)"}, "vibrations": "estimated", "desorption": {"log10_prefactor_per_second_at_250_C": 20.2, "log10_rate_constant_per_second": {"r²SCAN+rVV10": [9.1, 11.2, 12.7], "rev-vdW-DF2": [11.1, 12.8, "at once"], "optB88-vdW": [6.8, 9.3, 11.1], "HSE06-D3(BJ)": [9.3, 11.4, 12.8], "ωB97M-V": [8.2, 10.5, 12.1], "spread": [4.3, 3.5, null]}}}, "log10_rate_of_the_fastest_reaction_per_site_per_second": {"r²SCAN+rVV10": [-0.1, -0.9, -1.5], "rev-vdW-DF2": [-2.6, -3.0, -3.2], "optB88-vdW": [2.3, 1.0, 0.1], "HSE06-D3(BJ)": [-0.6, -1.3, -1.8], "ωB97M-V": [0.1, -0.8, -1.3], "spread": [4.9, 4.0, 3.3]}, "other_reactions": [{"doubts": ["Some of these results are doubtful; see the notes after them."], "r²SCAN+rVV10": {"reaction_energy_with_the_by_product_in_the_gas_eV": -0.71}, "notes_on_the_results": {"doubts": ["Its saddle wasn't followed down to the reactants and the products.", "The surface without what leaves was built afresh from the undisturbed layer, which gave a lower form than the search's own. No path to that form was searched.", "Other bonds changed too, or an inhibitor was pushed up, and the energies include that."]}}]}}, "precursor_on_a_layer_with_one_molecule_missing": {"W(110)": {"note": "These take the layer as given, though r²SCAN+rVV10 doesn't show it to stay at 350 °C.", "cell": "1.48 nm², with 124 atoms in the slab and its layer, 2×2 k-points and a cutoff of 540 eV", "whole_molecule": {"held_by": "no bond or hydrogen bond, going by distances", "shortest_distances_Å": {"its Hf to an inhibitor's H": 2.78}, "height_of_its_Hf_above_the_undisturbed_layer's_highest_heavy_atom_Å": 3.7, "bader_charge_of_the_bound_molecule_e": 0.03, "binding_energy_eV": {"r²SCAN+rVV10": -0.95, "rev-vdW-DF2": -0.74, "optB88-vdW": -1.05, "spread": "0.31 eV (33%)"}, "vibrations": "estimated", "desorption": {"log10_prefactor_per_second_at_250_C": 19.1, "log10_rate_constant_per_second": {"r²SCAN+rVV10": [9.1, 11.1, 12.3], "rev-vdW-DF2": [11.6, "at once", "at once"], "optB88-vdW": [7.9, 10.0, 11.5], "spread": [3.7, null, null]}}}, "fastest_reaction_by_r²SCAN+rVV10_at_250_C": {"equation": "Hf(NMe₂)₄ → C₈H₂₃HfN₄* + H*, by C–H scission", "doubts": ["Some of these results are doubtful; see the notes after them."], "sort": "scission of one of its C–H bonds", "lengths_at_its_top_Å": {"C–H, parting": 1.97}, "barrier_eV": {"r²SCAN+rVV10": 1.06, "rev-vdW-DF2": 1.08, "optB88-vdW": 1.14, "spread": "0.08 eV (8%)"}, "top_eV": {"r²SCAN+rVV10": 0.12, "rev-vdW-DF2": 0.34, "optB88-vdW": 0.08, "spread": "0.26 eV (217%)"}, "vibrations": "estimated", "log10_prefactor_per_second_at_250_C": 11.7, "notes_on_the_results": {"doubts": ["By r²SCAN+rVV10 at 250 °C its H could return within a second, so its rate holds only if that H is carried off."]}}, "log10_rate_of_the_fastest_reaction_per_site_per_second": {"r²SCAN+rVV10": [-3.8, -3.8, -3.7], "rev-vdW-DF2": [-6.5, -6.0, -5.6], "optB88-vdW": [-3.4, -3.5, -3.5], "spread": [3.1, 2.5, 2.1]}, "other_reactions": [{"equation": "Hf(NMe₂)₄ → Hf(NMe₂)₃* + NMe₂*", "doubts": ["Some of these results are doubtful; see the notes after them."], "notes_on_the_results": {"doubts": ["At 250 °C its product mostly falls back.", "The search moved inhibitors by up to 2.7 Å across the face, and the energies include that. No barrier to those moves was calculated, so the layer may block more than this shows."]}}, {"equation": "[CHO₂]* + Hf(NMe₂)₄ → NMe₂* + [CHO₂]Hf(NMe₂)₃*, where the inhibitor's group is in square brackets", "doubts": ["Some of these results are doubtful; see the notes after them."], "notes_on_the_results": {"doubts": ["Its saddle wasn't followed down to the reactants and the products."]}}], "notes_on_the_results": {"doubts": ["The precursor binds less strongly here than on the full layer. That layer's pose was tried here too, less the missing molecule, and did worse than there."]}}, "Si₃N₄": {"cell": "1.16 nm², with 109 atoms in the slab and its layer, 1×1 k-points and a cutoff of 540 eV", "not_searched": ["The clean face's reaction Hf(NMe₂)₄ → HfC₈H₂₄N₄*, with new covalent bonds, with further changes of bonds wasn't searched here."], "whole_molecule": {"held_by": "bonding of its Hf to an inhibitor's O", "shortest_distances_Å": {"its Hf to an inhibitor's O": 2.38}, "height_of_its_Hf_above_the_undisturbed_layer's_highest_heavy_atom_Å": 2.0, "bader_charge_of_the_bound_molecule_e": 0.01, "binding_energy_eV": {"r²SCAN+rVV10": -1.12, "rev-vdW-DF2": -0.94, "optB88-vdW": -1.27, "HSE06-D3(BJ)": -1.12, "ωB97M-V": -1.21, "spread": "0.33 eV (29%)"}, "vibrations": "estimated", "desorption": {"log10_prefactor_per_second_at_250_C": 20.3, "log10_rate_constant_per_second": {"r²SCAN+rVV10": [8.2, 10.5, 12.1], "rev-vdW-DF2": [10.3, 12.3, "at once"], "optB88-vdW": [6.5, 9.1, 10.9], "HSE06-D3(BJ)": [8.3, 10.6, 12.1], "ωB97M-V": [7.1, 9.7, 11.4], "spread": [3.8, 3.2, null]}}}, "fastest_reaction_by_r²SCAN+rVV10_at_250_C": {"doubts": ["Some of these results are doubtful; see the notes after them."], "sort": "exchange of its NMe₂ with the face's N–H", "lengths_at_its_top_Å": {"N–H, parting": 1.19, "H–N, forming": 1.48, "Hf–N, forming": 2.78}, "barrier_eV": {"r²SCAN+rVV10": 0.64, "rev-vdW-DF2": 0.8, "optB88-vdW": 0.74, "HSE06-D3(BJ)": 0.78, "ωB97M-V": 0.68, "spread": "0.16 eV (25%)"}, "top_eV": {"r²SCAN+rVV10": -0.49, "rev-vdW-DF2": -0.14, "optB88-vdW": -0.53, "HSE06-D3(BJ)": -0.34, "ωB97M-V": -0.53, "spread": "0.39 eV (80%)"}, "reaction_energy_with_the_by_product_in_the_gas_eV": {"r²SCAN+rVV10": -1.84, "rev-vdW-DF2": -1.55, "optB88-vdW": -1.86, "HSE06-D3(BJ)": -1.81, "ωB97M-V": -1.98, "spread": "0.43 eV (23%)"}, "desorption_barrier_of_the_by_product_eV": "The products lie under 0.1 eV higher apart than where the path ended, which may be a strained state.", "vibrations": "calculated and estimated", "log10_prefactor_per_second_at_250_C": 10.6, "notes_on_the_results": {"doubts": ["Its saddle wasn't followed down to the reactants and the products.", "Other bonds changed too, or an inhibitor was pushed up, and the energies include that."]}}, "log10_rate_of_the_fastest_reaction_per_site_per_second": {"r²SCAN+rVV10": [-0.1, -1.2, -1.9], "rev-vdW-DF2": [-4.2, -4.5, -4.7], "optB88-vdW": [0.4, -0.8, -1.6], "HSE06-D3(BJ)": [-1.9, -2.6, -3.1], "ωB97M-V": [0.4, -0.8, -1.6], "spread": [4.6, 3.7, 3.1]}, "other_reactions": [{"doubts": ["Some of these results are doubtful; see the notes after them."], "r²SCAN+rVV10": {"reaction_energy_with_the_by_product_in_the_gas_eV": -0.83}, "notes_on_the_results": {"doubts": ["Its saddle wasn't followed down to the reactants and the products."]}}]}}, "comparison": {"about": "These are calculated steps on ideal slabs, and no forecast of whether or where a film grows, even where the methods agree. A rule that we built on such steps called 22 of 50 published cases of selective deposition rightly (44%), where always saying “no selectivity” gets 25. What follows comes from the same states as the rates above. The precursor's uptake is how often an empty site gains it for at least a second. Where the bound molecule stays that long, every collision is assumed to count, less any that a calculated saddle before that state turns back. Otherwise it's the collisions times the chance of its likeliest reaction that leaves its central atom there. It has a range where a product can fall back or carry that atom off, or where the whole molecule, if it ignored its neighbours, would fill most sites but leaves within a second, as the further step that uses that state up takes a second or no time. Where r²SCAN+rVV10 has a by-product leave within that second, its calculated exit is the further step, and gives no range. By our own criterion the inhibitor stays where a lone molecule takes the layer's form within 100 s at 100 Pa, and then can't return to the gas within a second. A form that loses an H to a metal, or an acidic one to a bare metallic nitride's N or a metal's adsorbed O (whose hop to the metal is assumed), stays instead unless it's over 0.2 eV uphill in free energy, with that H adsorbed or gone as H₂ at 0.1 Pa, and always where we lack the H's energy. The layer is then taken to be complete, unless heat removes one of its molecules, or takes one over the top of a scission on a metal (other than a β hydrogen's), within a second, which may only thin it, and the precursor then has no rate. Nor has it where a form that wouldn't last crosses such a top, or loses one of two fragments other than H, sooner than it returns to the gas. Otherwise, where no form stays the surface is taken to be clean, though a few molecules may still break there, and where only another form does, whose layer wasn't calculated, the precursor has no rate. A layer is full by our own cut-off on what a further molecule gains, and a missing molecule's site is as it was before the inhibitor came. Further bonds, cross-links and reactions of a molecule's leftover ligands are left out, and only a few sorts of loss were searched. A form that has given off a by-product is assumed not to return, though on a hydroxylated oxide it might, by taking a neighbouring OH's proton.", "the_inhibitor's_fate": {"W(110)": {"rev-vdW-DF2": ["stays", "thins or decomposes", "thins or decomposes"], "optB88-vdW": ["stays", "stays", "thins or decomposes"]}, "Si₃N₄": {"r²SCAN+rVV10": ["stays", "stays", "stays"], "rev-vdW-DF2": ["stays", "stays", "stays"], "optB88-vdW": ["stays", "stays", "stays"], "HSE06-D3(BJ)": ["stays", "stays", "stays"], "ωB97M-V": ["stays", "stays", "stays"]}}, "log10_of_the_precursor's_uptake_on_W(110)_over_that_on_Si₃N₄": {"without the inhibitor": {"r²SCAN+rVV10": [0.8, 2.3, 3.5], "rev-vdW-DF2": [3.5, 4.9, 5.8], "optB88-vdW": [0.3, 1.9, 3.3], "spread": [3.2, 3.0, 2.5]}}, "at_250_C": {"without the inhibitor": "By r²SCAN+rVV10, on W(110) the precursor binds by 4.0 eV and stays, and is assumed to be taken up at every collision, which is an upper limit, as any barrier on its way in is left out. On Si₃N₄ the precursor is taken up by reacting (N–H* + Hf(NMe₂)₄ → N–Hf(NMe₂)₃* + HNMe₂), at about 10^2 s⁻¹. Its calculated uptake is at least tenfold faster on W(110) by all 3 methods. It's over 1 s⁻¹ on both by r²SCAN+rVV10 and optB88-vdW."}}, "run_times": {"about": "Measured hours of all the calculations that this pair draws on, most of which other records share. A card is a GPU.", "programs": ["dft", "dft", "PET-MAD-S 1.6.0", "simple-dftd3 1.7"], "r²SCAN+rVV10": {"core_hours": 1445.88}, "rev-vdW-DF2": {"core_hours": 196.07}, "optB88-vdW": {"core_hours": 211.88}, "HSE06-D3(BJ)": {"core_hours": 37.94, "card_hours": 0.11}, "ωB97M-V": {"core_hours": 194.12, "card_hours": 0.22}, "searches, and other runs": {"core_hours": 707.37, "card_hours": 0.31}}}